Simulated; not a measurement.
{"formula": "BaPdAuGaSn", "space_group": "P4/nmm", "property": "relaxed structure and formation energy", "method": {"name": "r²SCAN", "program": "dft", "known_error": "On alloys and other crystals with few anions or none in our tests, it missed measured formation enthalpies by 0.05 eV per atom and volumes by 1.5% on average. Its competing phases and elements may have used any of our builds. Put on one zero, their energies agreed within 0.13 meV per atom in nine of ten, but about one magnetic run in fifty ended in another state."}, "notes": ["A learned potential took the relaxation's first steps, and DFT finished it. No distortion of lower symmetry was looked for, except any that an order of spins or orbitals brings, so the crystal may be unstable against one.", "The values with spin–orbit coupling rest on a further run, with no atom moved. All the others leave it out.", "The hull is built from a list of measured and predicted phases of these elements, in the same method. Most of those were relaxed by a learned potential and then loosely by DFT, which in a few left the potential's cell as it was.", "In our tests the cohesive energies of 22 transition metals missed by 0.4 eV per atom on average, and a compound carries its elements' errors in proportion.", "The states at the Fermi level are averaged over about 0.1 eV.", "Our list of phases has no other structure of this formula, so none was compared.", "r²SCAN puts grey tin, the reference for Sn, about 0.1 eV per atom too far below white tin, the metal (against the real difference in Mehl et al., arXiv:2010.07168). So a metal's formation energy can be about 0.1 eV too high for each Sn atom, as our fit to measured intermetallics also finds, with a wide scatter. That changes its energy above the hull only where elemental Sn is a competing phase."], "structure": {"origin_choice": 2, "cell": {"a": 4.664, "c": 10.839}, "sites": [["Ba", "2c", 0.25, 0.25, 0.233], ["Pd", "2a", 0.75, 0.25, 0], ["Au", "2c", 0.25, 0.25, 0.6591], ["Ga", "2c", 0.25, 0.25, 0.9012], ["Sn", "2b", 0.75, 0.25, 0.5]], "relaxed_in": "r²SCAN", "before_relaxation": {"source": "a calculated one from the Open Quantum Materials Database", "space_group": "P4/nmm", "origin_choice": 2, "cell": {"a": 4.693, "c": 11.049}, "sites": [["Ba", "2c", 0.25, 0.25, 0.2325], ["Pd", "2a", 0.75, 0.25, 0], ["Au", "2c", 0.25, 0.25, 0.6609], ["Ga", "2c", 0.25, 0.25, 0.9014], ["Sn", "2b", 0.75, 0.25, 0.5]]}}, "values": {"formation_energy_eV_per_atom": -0.69, "energy_above_hull_meV_per_atom": 57, "cohesive_energy_eV_per_atom": 3.82, "band_gap_eV": 0.0, "states_at_fermi_level_per_eV_per_atom": 0.33, "unenhanced_sommerfeld_coefficient_mJ_per_K2_per_mol_of_atoms": 0.79, "density_g_per_cm3": 8.86, "volume_Å3_per_atom": 23.58, "magnetic_order": "none", "formation_energy_with_spin_orbit_eV_per_atom": -0.695, "band_gap_with_spin_orbit_eV": 0.0, "states_at_fermi_level_with_spin_orbit_per_eV_per_atom": 0.33, "dimensions_of_bonding": 3, "is_polar": false, "nearest_neighbours_Å": {"Pd–Ga": 2.57, "Au–Ga": 2.62, "Au–Sn": 2.9, "Ba–Pd": 3.44}, "neighbours": {"Ba": "4 Pd at 3.44 Å, 4 Au at 3.50 Å, 5 Ga at 3.60 Å and 4 Sn at 3.72 Å", "Pd": "4 Ga at 2.57 Å, 4 Pd at 3.30 Å and 4 Ba at 3.44 Å", "Au": "1 Ga at 2.62 Å, 4 Sn at 2.90 Å and 4 Ba at 3.50 Å", "Ga": "4 Pd at 2.57 Å, 1 Au at 2.62 Å and 5 Ba at 3.60 Å", "Sn": "4 Au at 2.90 Å, 4 Sn at 3.30 Å and 4 Ba at 3.72 Å [distorted cuboctahedron]"}, "shortest_distances_of_other_pairs_Å": {"Ga–Ga": 3.93}, "lowest_mixture_of_other_formulas": [{"formula": "BaAuSn", "space_group": "Imm2", "share_of_atoms": 0.6, "formation_energy_eV_per_atom": -0.807, "structure_is_from": "OQMD"}, {"formula": "PdGa", "space_group": "P2_13", "share_of_atoms": 0.4, "formation_energy_eV_per_atom": -0.656, "structure_is_from": "the Materials Project"}], "energy_above_that_mixture_meV_per_atom": 57}, "notes_on_the_results": {"notes": ["The formation energy is relative to bcc Ba, fcc Pd (ferromagnetic in r²SCAN, unlike the real metal; the moments lower that metal by about 10 meV per Pd atom), fcc Au, α-Ga and grey Sn.", "No lower state came from starting with parallel or opposed spins."]}, "run_times": {"relaxation_and_ground_state": ["The learned potential PET-MAD, first guess at the structure, which DFT may not use (10 atoms): 14 s on 4 vCPUs (AMD EPYC).", "r²SCAN single point, 8 runs: from 10 s (10 atoms, 128 k-points, light settings) to 34 s (20 atoms, 64 k-points, spin-polarised, light settings) on 4 vCPUs (AMD EPYC), summing to 2.6 min.", "r²SCAN single point, 2 runs (20 atoms, 64 k-points, spin-polarised, light settings): 16 to 21 s each on 16 vCPUs (AMD EPYC).", "r²SCAN relaxation (10 atoms, 192 k-points, 4 steps): 9 s on 16 vCPUs (AMD EPYC).", "r²SCAN single point with band energies (10 atoms, 196 k-points, bands at 111 k-points): 13 s on 16 vCPUs (AMD EPYC).", "r²SCAN single point with density of states (10 atoms, 147 k-points, 1,176-point k-mesh for the density of states): 9 s on 16 vCPUs (AMD EPYC).", "r²SCAN+SOC single point with density of states (10 atoms, 147 k-points, 1,176-point k-mesh for the density of states): 34 s on 16 vCPUs (AMD EPYC).", "Together these used 38 vCPU-minutes."]}}